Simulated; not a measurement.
{"formula": "LaNi2Ge3", "space_group": "I4/mmm", "property": "electric field gradients and quadrupole couplings", "method": {"name": "r²SCAN", "program": "our DFT code", "known_error": "In our tests on 74 crystals, 83 quadrupole couplings of various elements lay typically 10% from the measured ones, and within 25% four times in five, though small ones can be far off."}, "notes": ["The gradients are for atoms at rest. Vzz is the tensor's principal value of largest size. A coupling is the size of eQVzz/h, for the isotope's tabulated quadrupole moment Q (Stone, IAEA, INDC(NDS)-0833, 2021). A site's number counts its element's sites in the structure's order."], "caution": "Some of these results are doubtful; see the notes after them.", "values": {"sites": {"La": {"Vzz_1e21_V_per_m2": 2.47, "asymmetry": 0.0, "Vzz_axis": "along c", "isotope": "139La", "quadrupole_coupling_size_MHz": 12.3, "highest_NQR_line_MHz": 2.64}, "Ni1": {"Vzz_1e21_V_per_m2": -0.19, "asymmetry": 0.0, "isotope": "61Ni", "quadrupole_coupling_size_MHz": 0.738, "highest_NQR_line_MHz": 0.369}, "Ni2": {"Vzz_1e21_V_per_m2": -4.42, "asymmetry": 0.0, "isotope": "61Ni", "quadrupole_coupling_size_MHz": 17.3, "highest_NQR_line_MHz": 8.67}, "Ge1": {"Vzz_1e21_V_per_m2": 1.43, "asymmetry": 0.0, "isotope": "73Ge", "quadrupole_coupling_size_MHz": 6.76, "highest_NQR_line_MHz": 1.13}, "Ge2": {"Vzz_1e21_V_per_m2": 12.2, "asymmetry": 0.39, "isotope": "73Ge", "quadrupole_coupling_size_MHz": 57.9, "highest_NQR_line_MHz": 9.53}}}, "structure": {"cell": {"a": 4.159, "c": 24.354}, "sites": [["La", "4e", 0, 0, 0.1526], ["Ni", "4d", 0, 0.5, 0.25], ["Ni", "4e", 0, 0, 0.4025], ["Ge", "4e", 0, 0, 0.3009], ["Ge", "8g", 0, 0.5, 0.0507]], "relaxed_in": "r²SCAN", "starting_structure": "a calculated one from the Alexandria database"}, "ground_state": {"method": "r²SCAN", "program": "our DFT code", "energy_above_hull_meV_per_atom": 62, "magnetic_order": "none"}, "notes_on_the_results": {"notes": ["The gradient at Ni1 and Ni2 is less sure than the known error says. In our repeats of gradients over 0.3 × 10²¹ V/m² that passed our other checks, our DFT code's and VASP's sizes differed by over a quarter at 17 of 48 sites of Ni and 12 of 44 of Ir, against 4% of all others.", "At Ni1, Ni2, Ge1 and Ge2, a coarser mesh of k-points may change the gradient by up to a quarter, or by 0.04 × 10²¹ V/m² where it is small."]}, "run_times": {"this_property": ["Our DFT code, r²SCAN single point with electric field gradients (12 atoms, 1,125 k-points): 16 s on 16 vCPUs (AMD EPYC).", "Our DFT code, r²SCAN single point with electric field gradients (12 atoms, 400 k-points): 34 s on 4 vCPUs (AMD EPYC).", "Together these used 6.5 vCPU-minutes."]}}